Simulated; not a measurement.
{"formula": "TbCoGe", "space_group": "Pnma", "property": "Bader charges", "method": {"name": "r²SCAN, with Bader's analysis of the density", "program": "our DFT code", "known_error": "In our tests on ten compounds of lanthanides with 4f in the core, our DFT code's charge on the lanthanide was 0.03 to 0.08 e higher than VASP's, and no other element's differed by more."}, "notes": ["A Bader charge is not an oxidation state: in a salt it's usually smaller, and in an alloy it also counts how the atoms share the space.", "Our own script averages the atoms' charges, and gives any maximum of the density on a bond between two like atoms of a non-metal or metalloid to those atoms.", "Electrons between the atoms, as in an electride, count as an atom's unless the density has a maximum there.", "The remaining notes are on the crystal's structure and ground state.", "A real form can lie above another if it is made at high pressure or temperature. DFT can also misrank two forms, as r²SCAN puts rutile above anatase, and hcp Co above bcc.", "Tb is calculated as trivalent, with its 4f electrons held in the core, so their moment and levels are left out. Its PAW file is pslibrary's, regenerated with an added f projector that was set by agreement with VASP.", "r²SCAN puts the magnetic metals Cr, Fe and Co too low in energy beside many of their compounds, so one that has been made can seem unstable, most of all where that element is among its competing phases.", "A non-collinear magnetic order, of which none was calculated, may be lower.", "r²SCAN can give a metal moments that are too large, or that the real one lacks, and can choose the wrong order."], "caution": "The crystal's structure or ground state is in some doubt; see the notes after the results.", "structure": {"cell": {"a": 7.027, "b": 4.304, "c": 7.065}, "sites": [["Tb", "4c", 0.0206, 0.25, 0.2005], ["Co", "4c", 0.3433, 0.25, 0.9305], ["Ge", "4c", 0.2006, 0.25, 0.6026]], "relaxed_in": "r²SCAN", "starting_structure": "a calculated one from the Materials Project"}, "values": {"mean_charges_e": {"Tb": 1.45, "Co": -0.46, "Ge": -0.99}, "mean_basin_volumes_Å3": {"Tb": 16.8, "Co": 15.6, "Ge": 21.0}}, "ground_state": {"method": "r²SCAN", "program": "our DFT code", "energy_above_hull_meV_per_atom": 25, "magnetic_order_without_4f_moments": "antiferromagnetic"}, "notes_on_the_results": {"notes": ["The remaining notes are on the crystal's structure and ground state.", "The crystal lies 25 meV per atom above another structure of this formula, one built by analogy with a form of CeCoGe, in space group P4/nmm."]}, "run_times": {"this_property": ["Our DFT code, r²SCAN single point with Bader charges (12 atoms, 400 k-points, spin-polarised): 70 s on 16 vCPUs (AMD EPYC)."]}}